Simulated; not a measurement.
{"formula": "KLiZnO2", "space_group": "C2/m", "property": "spin–orbit splittings at the band edges", "method": {"name": "r²SCAN with spin–orbit coupling", "program": "dft", "known_error": "In our tests on 11 semiconductors with no atom heavier than tellurium, r²SCAN's split-off energies were typically 5% under the measured ones (in Carrier and Wei, arXiv:cond-mat/0403409), while its gaps are usually too narrow, and its spin splittings have had only one test against measurement (Sakano et al., arXiv:1205.3005)."}, "notes": ["The bands, and so the gap, were made self-consistent with spin–orbit coupling, with no atom moved.", "The crystal has an inversion, which with time reversal keeps every level twofold, so no band's spins are split.", "The remaining notes are on the crystal's structure and ground state.", "The gap in r²SCAN is typically 20 to 30% too narrow, by our tests."], "structure": {"cell": {"a": 10.758, "b": 3.331, "c": 8.196, "beta": 120.06}, "sites": [["K", "4i", 0.163, 0, 0.1305], ["Li", "4i", 0.3411, 0, 0.555], ["Zn", "4i", 0.0441, 0, 0.6827], ["O", "4i", 0.1617, 0, 0.5616], ["O", "4i", 0.4626, 0, 0.1946]], "relaxed_in": "r²SCAN", "starting_structure": "a calculated one from the Materials Project"}, "values": {"r²SCAN_gap_without_the_coupling_eV": 2.87, "r²SCAN_gap_with_the_coupling_eV": 2.86, "valence_top_at": "Γ", "conduction_bottom_at": "Γ", "valence_spin_splitting_meV": 0, "valence_spin_splitting_coefficient_α_eV_Å": 0, "conduction_spin_splitting_meV": 0, "conduction_spin_splitting_coefficient_α_eV_Å": 0}, "ground_state": {"method": "r²SCAN", "program": "dft", "energy_above_hull_meV_per_atom": 0, "magnetic_order": "none"}, "notes_on_the_results": {"notes": ["Without the coupling, neither edge is a threefold level that lies clear of the other bands, so no split-off energy is given."]}, "run_times": {"this_property": ["r²SCAN+SOC single point with band energies (10 atoms, 81 k-points, with a search for the band edges over many further k-points): 8 s on 16 vCPUs (AMD EPYC)."]}}